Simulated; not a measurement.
{"material": "amorphous Dy₀.₆Ba₀.₄O₁.₃ on 4H-SiC", "family": "amorphous insulators on GaN and silicon carbide", "design": {"channel": "4H-SiC", "host": "Dy", "guest": "Ba", "share": 0.4, "nitrogen": 0}, "what": "one cell of amorphous Dy₀.₆Ba₀.₄O₁.₃", "formula": "Ba16Dy24O52", "method": "Quenched from the melt with the learned potential PET-MAD, which also gave the vibrations, and relaxed with its cell in r²SCAN (our DFT code). The gap with vibrations is from one snapshot, so its difference from the gap at rest is noisy. A gap is at Γ. It passes over one filled level for every 20 anions, and up to as many empty ones that are spread over fewer than ten atoms. The optical permittivity is from r²SCAN in VASP.", "check_against_measurements": {"summary": "Barriers for holes were compared with 18 photoemission values from three groups, mostly of simple oxides on GaN. A change of insulator within one group's values was 0.63 eV off, against 1.03 eV for predicting no change, but among the metal oxides alone it was hardly better than predicting no change. Barriers for electrons failed the same check (1.6 eV off, no better than no change), and oxynitrides, the interface's own dipole and the other properties are unchecked.", "properties": {"barrier for holes": {"bar": "missed, with an error in a change of 0.63 eV, where 0.5 was allowed and predicting no change gives 1.03", "least_change_taken_as_resolved": "0.65 eV"}}, "failed": {"barrier for electrons": "an error in a change of 1.63 eV, against a bar of 0.50 and 1.60 for predicting no change"}}, "known_limit": "Against 12 measured cases on GaN and SiC, ten of this method's conduction edges were within about 0.8 eV, as often high as low. MgO's was about 3 eV too low, and that of an oxide of Al and Ti 1.5 eV too high. So a change in the barrier for electrons between insulators was no better than predicting none. Where our DFT code holds a lanthanide's 4f shell in the core, it uses pslibrary's PAW files with an added f projector. That projector was set by agreement with VASP, so a repeat in VASP isn't wholly independent.", "caveats": ["The learned potential treated Dy as Y. DFT has Dy with its 4f shell in the core, so the edges leave out any 4f levels.", "By our own rule, a cell is partly crystallised if its cations' strongest Bragg peak is over half a perfect crystal's. Glassy ones have 0.15 to 0.4 of it, and some lie between.", "The hybrid's gaps of these glasses can miss those of real films by about 2 eV either way. Silica's is 9.9 eV against a measured 8.9 (Afanas'ev and Stesmans, 2000), and MgO's barriers on GaN are 2.3 eV for holes and 0.1 for electrons, against a measured 1.2 and 2.8 (Supardan and colleagues, 2019)."], "quench_ps": 13.8, "partly_crystallised": false, "density_g_cm3": 6.942, "optical_permittivity_zz": 3.694, "gap_ev": {"r2scan": 3.399, "hse06": 4.335, "dielectric_dependent_pbe0": 5.241, "dielectric_dependent_pbe0_with_vibrations": 5.027}, "cations": {"Ba": {"anions_around": 5.625, "median_bond_angstrom": 2.713}, "Dy": {"anions_around": 5.75, "median_bond_angstrom": 2.259}}, "largest_force_left_ev_angstrom": 0.017, "structure_from_learned_potential": {"lattice_angstrom": [[11.88, 0.0, 0.0], [0.0, 11.88, 0.0], [0.0, 0.0, 11.88]], "sites_fractional": [["Ba", 0.355, 0.7645, 0.964], ["Dy", 0.9507, 0.4926, 0.7605], ["Dy", 0.451, 0.5443, 0.192], ["Ba", 0.3459, 0.5588, 0.5447], ["Dy", 0.1946, 0.4948, 0.1518], ["Ba", 0.0126, 0.727, 0.0011], ["Dy", 0.2732, 0.9912, 0.7607], ["Dy", 0.5789, 0.0213, 0.2997], ["O", 0.3394, 0.0887, 0.6269], ["Ba", 0.4404, 0.2664, 0.6964], ["O", 0.5848, 0.2034, 0.852], ["O", 0.4403, 0.0954, 0.3943], ["Ba", 0.4661, 0.3112, 0.3942], ["Dy", 0.1415, 0.9876, 0.9802], ["O", 0.0117, 0.1001, 0.4502], ["O", 0.6909, 0.7242, 0.639], ["O", 0.2109, 0.9281, 0.3622], ["Dy", 0.1678, 0.2445, 0.9124], ["O", 0.9799, 0.3539, 0.4979], ["Dy", 0.9434, 0.3782, 0.0857], ["Dy", 0.0625, 0.9227, 0.4691], ["O", 0.1162, 0.0926, 0.8072], ["Ba", 0.5684, 0.0205, 0.9406], ["O", 0.5255, 0.4731, 0.6725], ["O", 0.4575, 0.8281, 0.5346], ["Dy", 0.8141, 0.2943, 0.5397], ["Dy", 0.764, 0.7555, 0.8201], ["O", 0.1686, 0.8369, 0.858], ["Dy", 0.6697, 0.5382, 0.5801], ["Dy", 0.7213, 0.5548, 0.0233], ["O", 0.1914, 0.6755, 0.1219], ["Ba", 0.9075, 0.0396, 0.7592], ["O", 0.6724, 0.8726, 0.3819], ["Ba", 0.0874, 0.2619, 0.3265], ["O", 0.835, 0.2243, 0.9831], ["O", 0.7669, 0.0292, 0.2013], ["Dy", 0.0948, 0.7494, 0.6952], ["Dy", 0.698, 0.5205, 0.314], ["O", 0.6942, 0.3953, 0.4533], ["Dy", 0.5261, 0.7506, 0.3718], ["O", 0.0915, 0.1507, 0.0622], ["O", 0.1121, 0.5731, 0.6589], ["O", 0.4376, 0.9043, 0.8037], ["O", 0.6117, 0.6524, 0.2051], ["O", 0.3276, 0.3925, 0.2218], ["O", 0.3978, 0.5465, 0.0141], ["O", 0.7, 0.1457, 0.4197], ["O", 0.118, 0.4063, 0.0148], ["O", 0.78, 0.1957, 0.6921], ["O", 0.5676, 0.4126, 0.2237], ["Dy", 0.4954, 0.5277, 0.8451], ["Ba", 0.6449, 0.0379, 0.6165], ["O", 0.8028, 0.6193, 0.4324], ["Dy", 0.5064, 0.7712, 0.705], ["O", 0.7983, 0.7167, 0.9998], ["O", 0.0442, 0.4562, 0.2374], ["O", 0.8647, 0.4686, 0.9291], ["Dy", 0.8112, 0.7935, 0.5005], ["Dy", 0.7379, 0.3056, 0.8442], ["O", 0.9167, 0.2299, 0.2175], ["O", 0.3071, 0.3577, 0.5322], ["Ba", 0.4569, 0.2997, 0.0226], ["O", 0.5998, 0.6734, 0.8591], ["O", 0.3256, 0.3473, 0.8524], ["O", 0.8358, 0.9698, 0.558], ["O", 0.9682, 0.9362, 0.0184], ["O", 0.6202, 0.4257, 0.9366], ["O", 0.1913, 0.8983, 0.6102], ["O", 0.3024, 0.1015, 0.9383], ["O", 0.3623, 0.6574, 0.3124], ["O", 0.0686, 0.3536, 0.7868], ["Ba", 0.319, 0.0862, 0.1888], ["Dy", 0.2688, 0.8004, 0.2425], ["O", 0.8012, 0.4705, 0.1638], ["O", 0.7213, 0.9286, 0.8068], ["O", 0.2569, 0.9092, 0.0967], ["Ba", 0.7887, 0.8143, 0.1932], ["O", 0.7989, 0.4338, 0.6795], ["Ba", 0.008, 0.558, 0.4392], ["Ba", 0.7038, 0.2544, 0.2002], ["Dy", 0.9094, 0.0964, 0.0887], ["Ba", 0.1388, 0.253, 0.6118], ["O", 0.4412, 0.8885, 0.2727], ["O", 0.9439, 0.689, 0.7933], ["O", 0.5531, 0.5811, 0.4396], ["O", 0.5266, 0.1212, 0.1502], ["Ba", 0.214, 0.5171, 0.8467], ["O", 0.9915, 0.7673, 0.5481], ["O", 0.376, 0.6522, 0.7568], ["Dy", 0.8478, 0.0447, 0.3803], ["Dy", 0.3453, 0.9675, 0.4877], ["O", 0.9226, 0.8748, 0.3507]]}, "structure_after_r2scan": {"lattice_angstrom": [[11.917, -0.49, -0.218], [-0.49, 11.996, -0.2], [-0.218, -0.2, 11.621]], "sites_fractional": [["Ba", 0.3542, 0.7732, 0.9684], ["Dy", 0.9453, 0.4903, 0.7654], ["Dy", 0.4726, 0.543, 0.1811], ["Ba", 0.3386, 0.5536, 0.542], ["Dy", 0.2245, 0.5081, 0.1732], ["Ba", 0.0114, 0.7392, 0.0141], ["Dy", 0.2837, 0.9949, 0.7741], ["Dy", 0.5781, 0.0208, 0.3045], ["O", 0.3781, 0.0684, 0.641], ["Ba", 0.4261, 0.2698, 0.6913], ["O", 0.5788, 0.1869, 0.823], ["O", 0.4449, 0.0834, 0.4021], ["Ba", 0.4584, 0.3155, 0.3901], ["Dy", 0.1319, 0.9956, 0.9774], ["O", 0.0273, 0.092, 0.4378], ["O", 0.6863, 0.7148, 0.6371], ["O", 0.2109, 0.8952, 0.3696], ["Dy", 0.166, 0.253, 0.9217], ["O", 0.9672, 0.343, 0.4901], ["Dy", 0.9631, 0.4155, 0.1072], ["Dy", 0.0658, 0.9186, 0.4697], ["O", 0.1188, 0.0969, 0.8052], ["Ba", 0.5961, 0.0288, 0.9485], ["O", 0.5068, 0.4738, 0.6527], ["O", 0.4585, 0.8155, 0.5389], ["Dy", 0.7986, 0.2986, 0.5336], ["Dy", 0.7661, 0.749, 0.8214], ["O", 0.1707, 0.845, 0.8606], ["Dy", 0.6615, 0.537, 0.5726], ["Dy", 0.7257, 0.5351, 0.0219], ["O", 0.1909, 0.6668, 0.099], ["Ba", 0.8966, 0.0458, 0.7735], ["O", 0.6707, 0.8788, 0.3881], ["Ba", 0.0972, 0.2668, 0.3228], ["O", 0.7994, 0.1703, 0.9539], ["O", 0.7739, 0.0391, 0.2068], ["Dy", 0.0939, 0.75, 0.7023], ["Dy", 0.7066, 0.5354, 0.3074], ["O", 0.6854, 0.3932, 0.4284], ["Dy", 0.5255, 0.7473, 0.3721], ["O", 0.092, 0.1515, 0.0706], ["O", 0.1017, 0.5722, 0.6635], ["O", 0.4366, 0.9046, 0.8223], ["O", 0.618, 0.6696, 0.2186], ["O", 0.3571, 0.3873, 0.2123], ["O", 0.4036, 0.5565, 0.0106], ["O", 0.7075, 0.1466, 0.425], ["O", 0.1335, 0.4077, 0.0351], ["O", 0.7834, 0.1994, 0.6858], ["O", 0.6082, 0.4342, 0.1583], ["Dy", 0.4868, 0.5268, 0.8375], ["Ba", 0.6287, 0.0447, 0.6235], ["O", 0.7993, 0.6184, 0.4501], ["Dy", 0.5168, 0.7797, 0.7206], ["O", 0.7972, 0.7037, 0.9997], ["O", 0.0773, 0.4727, 0.2631], ["O", 0.8625, 0.4499, 0.9368], ["Dy", 0.8066, 0.7959, 0.5082], ["Dy", 0.7342, 0.2945, 0.8375], ["O", 0.9189, 0.2644, 0.1905], ["O", 0.285, 0.3412, 0.508], ["Ba", 0.4625, 0.2918, 0.0137], ["O", 0.6016, 0.6705, 0.8548], ["O", 0.3187, 0.3563, 0.849], ["O", 0.8373, 0.9722, 0.5702], ["O", 0.951, 0.9472, 0.9967], ["O", 0.6145, 0.4191, 0.905], ["O", 0.1979, 0.9002, 0.6158], ["O", 0.2999, 0.1133, 0.953], ["O", 0.3536, 0.6416, 0.2892], ["O", 0.0569, 0.3539, 0.7988], ["Ba", 0.3193, 0.0871, 0.1926], ["Dy", 0.271, 0.7938, 0.2349], ["O", 0.8375, 0.5202, 0.1783], ["O", 0.6938, 0.9063, 0.7977], ["O", 0.2323, 0.9107, 0.103], ["Ba", 0.7772, 0.8222, 0.1831], ["O", 0.7898, 0.4381, 0.6711], ["Ba", 0.9971, 0.5562, 0.4489], ["Ba", 0.7127, 0.2606, 0.2255], ["Dy", 0.9039, 0.1051, 0.0842], ["Ba", 0.1139, 0.251, 0.6166], ["O", 0.4446, 0.8753, 0.2633], ["O", 0.9459, 0.6797, 0.8028], ["O", 0.5452, 0.5682, 0.4176], ["O", 0.5316, 0.1268, 0.1606], ["Ba", 0.2088, 0.5253, 0.8638], ["O", 0.9844, 0.7749, 0.5592], ["O", 0.3769, 0.6528, 0.7577], ["Dy", 0.8484, 0.037, 0.3966], ["Dy", 0.3498, 0.9492, 0.4991], ["O", 0.9122, 0.8705, 0.3566]]}, "run_times": ["r²SCAN and HSE06 on the channel's crystal in our DFT code (8 atoms): 8 s on 16 vCPUs (Intel Xeon).", "melt, quench and vibrations of the glass with PET-MAD, 6 runs (92 atoms): 1,595 to 1,650 s each on 4 vCPUs (AMD EPYC).", "r²SCAN relaxation of the glass in our DFT code, 6 runs (92 atoms): 220 to 432 s each on 16 vCPUs (Intel Xeon).", "levels of the glass in our DFT code, once with HSE06 and twice with dielectric-dependent PBE0, 6 runs (92 atoms): 389 to 775 s each on 16 vCPUs (Intel Xeon).", "melt and quench of the insulator on the channel with PET-MAD, 10 runs (272 atoms): 1,109 to 1,597 s each on 16 vCPUs (AMD EPYC).", "r²SCAN relaxation of the stack in our DFT code, 10 runs (368 atoms): 346 to 741 s each on 16 vCPUs (Intel Xeon)."]}